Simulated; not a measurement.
{"formula": "Er3Cu4Si4", "space_group": "Immm", "property": "phonon-limited electrical resistivity", "method": {"name": "Harmonic phonons and their coupling to the electrons by linear response in r²SCAN, without spin–orbit coupling, and then the Boltzmann equation, whose result our own script scales to the converged plasma energy", "program": "our DFT code", "known_error": "In our tests it gave 0.35 to 1.6 times the measured resistivities of 37 compounds, and typically 0.85 times, but no crystal in those tests has 4f moments."}, "notes": ["The mesh of phonons stands for a supercell 12 Å wide. The electrons' smearing of 0.4 eV, with which the phonons were calculated, can hide a weak charge-density wave. For the sums over the Fermi surface, the phonons and their coupling were interpolated onto a much denser mesh.", "The resistivity that is given without an axis is the inverse of the conductivity's mean over directions, the mean free path is a mean too, and the plasma energy a root mean square.", "The 4f moments of Er, which would scatter the carriers too, are left out.", "In our tests on 20 superconductors, λ in r²SCAN was typically 1.5 times the value inferred from experiment.", "The remaining notes are on the crystal's structure and ground state.", "Er is calculated as trivalent, with its 4f electrons held in the core, so their moment and levels are left out. Its PAW file is pslibrary's, regenerated with an added f projector that was set by agreement with VASP."], "caution": "Some of these results are doubtful; see the notes after them.", "structure": {"cell": {"a": 4.085, "b": 6.479, "c": 13.521}, "sites": [["Er", "2a", 0, 0, 0], ["Er", "4j", 0.5, 0, 0.3703], ["Cu", "8l", 0, 0.3091, 0.3307], ["Si", "4h", 0, 0.1853, 0.5], ["Si", "4i", 0, 0, 0.2161]], "relaxed_in": "r²SCAN", "starting_structure": "a calculated one from the Materials Project"}, "values": {"resistivity_300K_microohm_cm": 20, "resistivity_by_axis_300K_microohm_cm": {"a": 13, "b": 22, "c": 33}, "resistivity_rise_300K_percent_per_K": 0.38, "resistivity_77K_microohm_cm": 2.8, "resistivity_of_8nm_wire_along_best_of_three_axes_300K_microohm_cm": 30, "current_weighted_mean_free_path_300K_nm": 16, "drude_lifetime_300K_fs": 24, "electronic_thermal_conductivity_by_wiedemann_franz_300K_W_per_m_K": 37, "plasma_energy_eV": 3.2, "plasma_energy_by_axis_eV": {"a": 4.0, "b": 3.1, "c": 2.5}, "root_mean_square_fermi_speed_1e6_m_per_s": 0.56, "states_of_both_spins_at_fermi_level_per_eV_per_atom": 0.21, "electron_phonon_coupling_lambda": 0.18, "transport_electron_phonon_coupling": 0.19, "phonon_energy_below_which_half_of_the_transport_coupling_lies_meV": 16, "phonon_energy_below_which_half_of_the_resistivity_at_77K_lies_meV": 13}, "ground_state": {"method": "r²SCAN", "program": "our DFT code", "energy_above_hull_meV_per_atom": 0, "magnetic_order_without_4f_moments": "none"}, "notes_on_the_results": {"notes": ["In μΩ cm, the resistivity is 1207 times the transport coupling, λ_tr, over the square of the plasma energy in eV, times 0.93 for how fully 300 K excites the phonons, and times 0.96 for the rest: the current favours the states that scatter least, and the bands change within kT of the Fermi level. The rise with temperature and the value at 77 K are by Ziman's formula, which at 77 K lay 10 to 80% above the full Boltzmann equation in our tests.", "The wire is a square one along a, the best of three directions at right angles, whose walls scatter every electron diffusely. Wires in other directions may differ: in our two tests on cubic metals, they gave up to 7% more in NiAl, and about twice as much in ReO₃.", "The mean free path isn't scaled to the converged plasma energy, and its convergence with the mesh for the Fermi surface wasn't checked. With an eighth of the points on the mesh for the Fermi surface, the resistivity comes out within 1%, and the wire's differs by under 1%. The full mesh's density of states is within 3% of the converged one. The phonons' own mesh wasn't refined. The phonons were calculated directly at none of the wavevectors that would double the primitive cell, so an instability there could be missed."]}, "run_times": {"this_property": ["Our DFT code, r²SCAN single point, 2 runs (11 atoms): 9 s (48 k-points) and 25 s (480 k-points) on 4 vCPUs (AMD EPYC).", "Our DFT code, r²SCAN relaxation (11 atoms, 240 k-points, 4 steps): 10 s on 16 vCPUs (AMD EPYC).", "Our DFT code, r²SCAN DFPT electron–phonon coupling with its ground state, Boltzmann resistivity and Eliashberg equations (11 atoms, 243 k-points, 9-point q-mesh, 4,608-point fine k- and q-mesh): 60 min on 60 vCPUs (Intel Xeon).", "Together these used 60 vCPU-hours."]}}